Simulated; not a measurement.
{"formula": "LaNbO4", "space_group": "C2/c", "property": "vacancy", "of": {"defect": "Nb vacancy", "charge": 0}, "method": {"name": "r²SCAN supercell, relaxed in a fixed cell", "program": "our DFT code", "known_error": "In 25 pure metals the vacancy's energy was 0.3 eV from the measured one on average and up to 1.1 eV off, and five vacancies other than O's in compounds with a gap were 0.2 to 1.1 eV too low; no alloy or metallic compound was checked, and of magnetic compounds only two oxides, whose O vacancies were 0.3 and 0.9 eV too high."}, "notes": ["It is in a supercell of 60 atoms that repeats every 10.3 Å.", "In the compound the chemical potential of Nb is at most its element's, and wherever it is lower, the vacancy costs less by as much.", "Only the neutral defect was calculated, though in a crystal with a gap a charged one may cost less.", "The remaining notes are on the crystal's structure and ground state.", "In a wide-gap oxide of Ti, V, Nb, Ta, Mo or W, the gap in r²SCAN is typically 0 to 15% below the measured edge of absorption, by our tests."], "caution": "Some of these results are doubtful; see the notes after them.", "structure": {"cell": {"a": 7.401, "b": 11.563, "c": 5.241, "beta": 131.53}, "sites": [["La", "4e", 0, 0.1287, 0.25], ["Nb", "4e", 0, 0.6069, 0.25], ["O", "8f", 0.1497, 0.2949, 0.6602], ["O", "8f", 0.2386, 0.4665, 0.179]], "relaxed_in": "r²SCAN", "starting_structure": "a measured one from the Crystallography Open Database"}, "values": {"formation_energy_with_its_atom_put_in_its_element_eV": 13.58, "the_same_with_no_atom_moved_eV": 18.64, "element_as": "bcc Nb (space group Im-3m)", "change_of_net_moment_muB": 1.0, "is_lower_by_another_search": true}, "ground_state": {"method": "r²SCAN", "program": "our DFT code", "energy_above_hull_meV_per_atom": 0, "magnetic_order": "none"}, "notes_on_the_results": {"notes": ["Relaxing moves the nearest atoms: 4 O by between 1.31 Å inwards and 0.45 Å outwards. That counts only the distance from the site, and the whole move is up to 1.98 Å. The distances that shorten by 0.4 Å or more, to under 3.6 Å, are 1 Nb–O from 2.60 to 2.01 Å, 1 O–O from 2.93 to 1.33 Å, 1 O–O from 3.06 to 1.35 Å, 1 La–O from 4.53 to 3.55 Å, 1 Nb–O from 5.32 to 3.48 Å, 1 O–O from 2.93 to 2.23 Å and 1 more, which may include new bonds.", "The crystal's gap in r²SCAN is 4.32 eV, and the vacancy leaves 1.0 empty states in it, about 1.7 eV above the valence band. Its filled levels lie up to about 0.3 eV above the valence band.", "Many real oxides, nitrides and halides trap a hole on one or two anions beside a cation's vacancy, and a functional without exact exchange tends to spread it. So such a vacancy's empty levels may lie much deeper in the gap, and nothing here shows that it is a shallow acceptor.", "A learned potential (PET-OMat) gave DFT its first guess. It also pushed the atoms around this vacancy to look for other minima, and the lowest that it reached in that way led DFT to the form that counts. Such a search can miss a still lower one. Six further starting structures for DFT had a new bond or two between the vacancy's anions. Those gave no clearly lower form. Also relaxed: the same site from a starting structure with bonded anions, 0.05 eV higher (its largest move is O's 1.93 Å, its shortest new contact is O–O at 1.33 Å and its highest filled level lies about 0.4 eV above the valence band); the same site from a starting structure with bonded anions, 0.71 eV higher (its largest move is O's 1.84 Å, its shortest new contact is O–O at 1.33 Å and its highest filled level lies about 0.4 eV above the valence band); the same site from a starting structure with bonded anions, 0.73 eV higher (its largest move is O's 1.20 Å, its shortest new contact is O–O at 1.38 Å and its highest filled level lies about 1.9 eV above the valence band); the same site from a starting structure with bonded anions, 1.02 eV higher; the same site from a starting structure with bonded anions, 2.27 eV higher; the same site from the undistorted crystal, 2.78 eV higher.", "Our separate study of its charges, by VASP in the same functional, gave the neutral vacancy 13.08 eV against its element. So a lower form may have been missed here, though that study's supercell and single k-point may account for a few tenths of an eV."]}, "run_times": {"this_property": ["The learned potential PET-OMat, relaxations of a supercell with a vacancy (59 atoms, 1 defect position): 3.4 min on 16 vCPUs (AMD EPYC).", "Our DFT code, r²SCAN relaxation in a fixed cell, 17 runs (2×2×2 k-mesh): from 30 s (60 atoms, 6 steps) to 76 s (59 atoms, 19 steps) on 16 vCPUs (AMD EPYC), summing to 15 min.", "Our DFT code, r²SCAN single point, 19 runs (59 atoms, spin-polarised): from 21 s (2×2×2 k-mesh) to 80 s (24 k-points) on 16 vCPUs (AMD EPYC), summing to 11 min.", "Our DFT code, r²SCAN single point, 2 runs (12 atoms): 11 s (40 k-points) and 27 s (120 k-points) on 4 vCPUs (AMD EPYC).", "Together these used 7.9 vCPU-hours.", "Its runs, timed or not, include those on the perfect crystal, but not any shared ones behind its element's energy."]}}